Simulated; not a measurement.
{"formula": "Rb2K6Hg3O", "space_group": "C2/m", "property": "plasma frequency and Fermi velocity", "method": {"name": "r²SCAN", "program": "The DFT code and BoltzTraP2 26.3.1", "known_error": "In our tests on 28 metals, its plasma frequencies missed the measured ones by 13% in the median and were mostly too high, most of all in the magnets Fe and FeSn, at 1.7 and 2.6 times the measured."}, "notes": ["BoltzTraP2 interpolated the bands from 2187 irreducible k-points. The sums over the Fermi surface are at 300 K, without spin–orbit coupling. The plasma frequency is Drude's, unscreened. All electrons are taken to have one mean free path λ, which isn't calculated. Correlations that make electrons heavier are left out."], "structure": {"cell": {"a": 18.512, "b": 7.78, "c": 7.705, "beta": 91.15}, "sites": [["Rb", "4i", 0.195, 0, 0.1172], ["K", "4i", 0.3995, 0, 0.733], ["K", "8j", 0.0717, 0.2666, 0.6703], ["Hg", "2a", 0, 0, 0], ["Hg", "4f", 0.25, 0.25, 0.5], ["O", "2d", 0, 0.5, 0.5]], "relaxed_in": "r²SCAN", "starting_structure": "a calculated one from the Alexandria database"}, "values": {"plasma_frequency_eV": 1.85, "rms_fermi_velocity_1e5_m_per_s": 3.3, "resistivity_times_mean_free_path_1e-16_ohm_m2": 50.2, "lowest_plasma_frequency_eV": 1.65, "highest_plasma_frequency_eV": 2.15, "resistivity_times_mean_free_path_along_best_axis_1e-16_ohm_m2": 40.4, "resistivity_times_mean_free_path_along_worst_axis_1e-16_ohm_m2": 59.3}, "ground_state": {"method": "r²SCAN", "program": "dft", "energy_above_hull_meV_per_atom": 68, "magnetic_order": "none"}, "notes_on_the_results": {"notes": ["The plasma frequency is 2.15 eV along b, 1.71 at 6° from [101] and 1.65 at 27° from c, with a root mean square of 1.85. On their own k-mesh, these sums have 0.56 states per eV and atom at the Fermi level.", "The resistivity times λ is 40.4 × 10⁻¹⁶ Ω m² along b, 55.0 at 12° from the normal to the ab plane and 59.3 at 12° from a, with a harmonic mean of 50.2."]}, "run_times": {"this_property": ["r²SCAN single point with band energies, 9 runs (12 atoms, 90 k-points): from 26 s (bands at 46 k-points) to 2.9 min (bands at 2,187 k-points) on 16 vCPUs (Intel Xeon), summing to 8.1 min.", "BoltzTraP2, band interpolation and Boltzmann transport, 5 runs (12 atoms): from 2 s (5 bands, 46 irreducible k-points) to 18 s (6 bands, 2,187 irreducible k-points) on 4 vCPUs (Intel Xeon), summing to 28 s.", "Together these used 2.2 vCPU-hours."]}}